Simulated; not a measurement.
{"property": "adsorption energy", "adsorbate": "N", "adsorbate_name": "nitrogen atom", "adsorbate_formula": "N", "surface": "bare W(110)", "series": ["Adsorption of single atoms on bare W(110), changing the element", "Adsorption of NHx on bare W(110), changing the number of H", "Adsorption of N on the close-packed faces of bare metals, changing the metal", "Adsorption of N on the metals, nitrides and oxides that meet in selective deposition, changing the surface"], "definition": "The energy of the slab with one adsorbate, less those of the relaxed clean slab and the free adsorbate, so that a negative one means binding. It has no zero-point, thermal or spin–orbit term.", "method": "Plane-wave PAW DFT, with a dipole correction and Gaussian smearing of 0.2 eV, extrapolated to none. r²SCAN+rVV10 relaxed the slabs at a cutoff of 570 eV with a Γ-centred 3×3 mesh. rev-vdW-DF2, vdW-DF2 and RPBE each relaxed the lowest structure and its references again, with no search of its own (so a looser form may be lower in it) and with the slab scaled to its own lattice, at 510 eV (570 for vdW-DF2). The free adsorbate is in a box, at Γ with 0.01 eV of smearing. The DFT code's cutoffs are the middle of a smooth edge, and its single points have its search for lower electronic states. The slab's runs have no spin, and that with the adsorbate was tested for a magnetic state.", "slab": "The slab was cut from the bulk crystal, with 4 atomic layers. The lowest 2 are held at the bulk's places. Its cell has 64 W, and one adsorbate on one side, which is 0.88 per nm².", "search": "The learned potential PET-MAD with D3 and another learned potential proposed poses from 128 starts and 8 further moves. DFT took a few steps in 3 trials, and went on to relax 2. The search didn't look for reactions with the surface or for sites beneath it, which may lie lower. Starts were put in contact, so a barrier may lie between the gas and a structure here.", "known_errors": "Against 21 measured energies of atoms, CH₃, CO and NO on late transition metals, most at a higher coverage than ours, r²SCAN+rVV10 failed our check. It missed them by 0.55 eV on average (23% of their mean), always binding too strongly, and changes between like cases by 0.14 eV (38%). The other methods' errors in the energies were 20% in rev-vdW-DF2, 8% in vdW-DF2 and 8% in RPBE. For CO and NO alone r²SCAN+rVV10's error was 51%, and it put CO on another site on 4 of 5 metals where it is measured on top. Against the RPA on its own structures, on Cu, Ru, Mo and TiN, r²SCAN+rVV10 bound molecules more strongly by 0.42 eV on average (44%, in 38 cases), and atoms and radicals by 0.45 eV (12%, in 17). rev-vdW-DF2 did so by 21% and 13%. In 70 random cases, two searches that were at least as thorough as this one differed by over 0.05 eV in five (by up to 1.2 eV, or about 50%), and in a sixth only one of them found a minimum with the molecule whole. So a lower structure is missed in a few per cent or more. In 25 cases, 1.3 to 2 times the area moved the energy by 0.02 eV on average (1%), and 0.19 at most. On ten metallic faces two more held layers moved CO's and O's energies by 0.06 eV on average (2%), and by 0.13 at most.", "adsorption_energy_eV": {"r²SCAN+rVV10": -6.96, "rev-vdW-DF2": -7.06, "vdW-DF2": -6.6, "RPBE": -6.62}, "agreement": "The 4 functionals agree on the sign. They span 0.46 eV, or 7% of r²SCAN+rVV10's value.", "the_same_from_half_of_N2_eV": {"r²SCAN+rVV10": -2.17, "rev-vdW-DF2": -1.9, "vdW-DF2": -1.48, "RPBE": -1.56}, "in_r²SCAN+rVV10": {"geometry": {"about": "A bond here is a distance within 0.4 Å of the sum of two covalent radii, or 0.3 Å with H.", "binding": "It is bonded to 4 W of the surface.", "bonds_to_the_surface": {"adsorbate N to surface W": {"ang": [1.95, 1.95, 2.48, 2.48], "bond_index_ICOBI": [0.93, 0.93, 0.24, 0.24]}}, "height_of_its_lowest_N_over_the_outermost_W_ang": 1.12, "largest_move_in_the_slab_but_for_H_ang": {"W": 0.05}, "shortest_distance_to_its_periodic_images_ang": 10.95}, "parts_of_the_energy_eV": {"straining_the_slab": 0.12, "joining_the_two_in_those_shapes": -7.08}, "rVV10's_term_within_the_whole_eV": -0.12, "bader_charges_e": {"net_on_the_adsorbate's_atoms": -1.35, "at_its_closest_bonds_before_and_after": {"surface W": [-0.06, 0.41]}}, "work_function_clean_and_covered_eV": [4.99, 5.01], "d_band_centre_of_the_clean_site_from_the_fermi_level_eV": {"W": 0.0}, "moments_muB": {"free_adsorbate": 3.0, "clean_slab": 0.0, "slab_with_the_adsorbate": 0.0, "of_which_on_the_adsorbate_by_hirshfeld": 0.0}, "vibrations": {"about": "Harmonic and unscaled. The slab is fixed. Modes against the surface are rough, and those under 100 cm⁻¹ aren't listed.", "adsorbed_per_cm": [577, 574], "change_of_zero_point_energy_on_adsorption_eV": 0.08}, "structure": {"about": "In Å, from the slab's nearest atom, with z along the outward normal.", "cell_ang": [[10.951, 0.0, 0.0], [-3.65, 10.325, 0.0], [0.0, 0.0, 24.0]], "adsorbate": ["N 0.93 1.32 1.09"], "nearest_atoms_of_the_slab": ["W 0.00 0.00 0.00", "W 1.87 2.64 0.00", "W 2.76 0.03 0.01", "W -0.89 2.61 0.01", "W 0.93 1.32 -2.21", "W 4.59 2.61 -0.04", "W 0.93 -2.56 -0.04", "W 0.93 5.20 -0.04", "W -2.73 0.02 -0.04", "W 1.83 -1.26 -2.19"]}}, "as_the_other_functionals_relaxed_it": {"rev-vdW-DF2": {"lattice_longer_by_percent": 0.3, "bond_from_its_N_to_W_ang": 1.96}, "vdW-DF2": {"lattice_longer_by_percent": 2.7, "bond_from_its_N_to_W_ang": 1.98}, "RPBE": {"lattice_longer_by_percent": 1.1, "bond_from_its_N_to_W_ang": 1.97}}, "orbital_levels_from_the_vacuum_eV": {"about": "An empty level within 1.2 eV of the vacuum is left out.", "r²SCAN+rVV10": {"free_adsorbate": {"highest_filled": -8.85, "lowest_empty": -3.11}}}, "runs_below": "They are those on the slab with its adsorbate, and any that ran out of memory. The references' had like inputs, and are left out with their warnings. The first steps were stopped after six on purpose, which the DFT code can call a failure.", "run_times": ["relaxations with a learned potential, and not DFT (65 atoms): 8 s on one shared H100.", "search for poses with the learned potential PET-MAD-S 1.6.0 and D3 (65 atoms): 186 s on 16 vCPUs (AMD EPYC).", "r²SCAN+rVV10 first steps from several poses in the DFT code (65 atoms): 975 s on 8 vCPUs (AMD EPYC).", "r²SCAN+rVV10 relaxation (65 atoms): 474 s on 8 vCPUs (AMD EPYC).", "r²SCAN+rVV10 forces at displaced structures, for vibrations, in the DFT code (65 atoms): 724 s on 8 vCPUs (AMD EPYC).", "r²SCAN+rVV10 single point (65 atoms): 940 s on 16 vCPUs (AMD EPYC).", "rev-vdW-DF2 relaxation (65 atoms): 182 s on 8 vCPUs (AMD EPYC).", "rev-vdW-DF2 single point (65 atoms): 83 s on 8 vCPUs (AMD EPYC).", "vdW-DF2 relaxation (65 atoms): 349 s on 8 vCPUs (AMD EPYC).", "vdW-DF2 single point (65 atoms): 117 s on 8 vCPUs (AMD EPYC).", "RPBE relaxation (65 atoms): 233 s on 8 vCPUs (AMD EPYC).", "RPBE single point (65 atoms): 87 s on 8 vCPUs (AMD EPYC)."]}